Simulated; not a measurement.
{"property": "XPS core-level shifts at a defect", "host": "zinc-blende CdTe", "formula": "CdTe", "space_group": "F-43m", "defect": "In on a site of Cd next to Na on a site of Cd", "symbol": "In_Cd–Na_Cd(0)", "charge": 0, "series": ["Core-level shifts of Na in zinc-blende CdTe", "Core-level shifts of In in zinc-blende CdTe", "Core-level shifts of the host's atoms around a guest on a site of Cd next to Na on a site of Cd in zinc-blende CdTe"], "method": "Every value is calculated by DFT, and not measured, in the plane-wave PAW program VASP 6.6.1. The cell has 216 sites, on a lattice from r²SCAN in our DFT code, with one mean-value k-point, a cutoff of 320 eV, a finer grid for the density than usual and the PAW files Cd, In_d, Na_pv and Te_GW. The start is the lowest state of this charge in an earlier search of many sites, shapes and spins, in r²SCAN and HSE06. Its relaxation is in the meta-GGA r²SCAN, as a closed shell. That state's bonds, charges and core levels are used to choose at most three atoms, within 5.5 Å of the defect. On that structure, r²SCAN, the screened hybrid HSE06 and the GGA PBEsol give each one's binding energy as the difference of two total energies (ΔSCF), without and with a whole core hole. Its electron leaves the cell, the valence electrons relax, and the atoms and the other core electrons are held. The hole has no spin, and there is no spin–orbit coupling. Such an energy holds a constant of the PAW file, so only its shift is given, from a reference in the same supercell. Our own code aligns each cell with the perfect one by its far atoms' core levels, and takes out the potential of a charged defect's images, as Kumagai and Oba's point charges (Phys. Rev. B 89, 195205) in the crystal's calculated static permittivity. Bader charges are from critic2, with the smooth valence density summed in the whole density's basins, so they can differ from all-electron ones. The warm-ups start from neutral atoms' density, which in a charged cell draws a harmless warning from VASP's mixer (BRMIX).", "definitions": "A positive shift is to a higher binding energy. It's that between two peaks of one sample, with one Fermi level, in the limit of few defects. A defect that moves the Fermi level also moves all the peaks together, which isn't counted. A charged defect's own potential is counted, with no screening by free carriers or by a nearby defect of the other sign. The initial-state part is from the Kohn–Sham core level in the ground state, and the screening part is the rest, which is negative where the electrons screen the hole better than at the reference. The final state is the one that an SCF with a closed shell reached, and there are no satellites, widths or intensities. Few atoms lie beside a dilute defect, so a shift doesn't show that its peak could be seen. A small v is a vacancy.", "lab_check": "This method missed its lab check, whose mark was a mean miss of 25%. On 36 shifts of a host's atom with one or two known bonds changed, r²SCAN's mean miss was 0.63 eV, or 56% of the measured shifts' mean size (59% in HSE06 and 52% in PBEsol). Of the 34 that were measured at 0.3 eV or more, it gave 33 the right sign and 1 almost no shift, but it gave the smaller shift of Si–H in silicon the wrong sign. All are lines of O, C, Si, Ge or As, so no metal's line was checked, and none was measured at a lone defect in a bulk crystal. They are of the same bond at a surface, at an interface or in a film, where its strain, screening and charge differ. Our shift was too large in 13 of the 14 where our defect was charged (mostly O–H), and too small in 15 of the 22 where it was neutral. On 6 shifts between two forms of a guest, mostly in heavily doped or implanted samples, r²SCAN's mean miss was 2.55 eV (89%), with every sign right. Most of that miss is from two shifts in SiO₂ between forms of opposite charge, which it made about 2.5 times too large.", "known_error": "In our tests in r²SCAN, a cell about twice as large moved 35 shifts at 16 charged defects by a mean 0.02 eV (1.5% of their mean size) and at most 0.08, and 12 shifts at 6 neutral ones by a mean 0.04 eV (6%) and at most 0.15, at a deep defect in silicon. A cutoff of 600 eV with harder PAW files for the light elements moved 20 shifts by a mean 0.01 eV (0.7%). Like atoms' core levels in the perfect cells differ by up to 0.04 eV, and mostly by under 0.01, so a shift of under 0.1 eV means little. Searching 61 defects again, with three times the random moves, found a lower state at 7 of their 183 stable charges (4%).", "lines": [{"line": "Na 1s", "atom": "Na1", "which": "the defect's own Na", "neighbours_in_r²SCAN": "4 Te at 2.94 to 2.98 Å", "Bader_charge_in_r²SCAN_e": 0.81, "against": "the line of Na_Cd(-1) in the same crystal", "shift_eV": {"r²SCAN": 0.31, "HSE06": 0.32, "PBEsol": 0.3}, "agreement_between_methods": "The three methods agree on the sign. They span 0.02 eV, or 6% of their mean size.", "parts_in_r²SCAN_eV": {"initial_state": 0.31, "screening": 0.0}, "alignment_and_images_included_in_r²SCAN_eV": 0.21, "reference_sites_in_r²SCAN": [{"neighbours": "4 Te at 2.95 to 2.96 Å", "Bader_charge_e": 0.81}]}, {"line": "In 3d", "atom": "In2", "which": "the defect's own In", "neighbours_in_r²SCAN": "4 Te at 2.78 to 2.84 Å", "Bader_charge_in_r²SCAN_e": 0.84, "against": "the line of In_Cd(+1) in the same crystal", "shift_eV": {"r²SCAN": -0.28, "HSE06": -0.29, "PBEsol": -0.27}, "agreement_between_methods": "The three methods agree on the sign. They span 0.02 eV, or 7% of their mean size.", "parts_in_r²SCAN_eV": {"initial_state": -0.3, "screening": 0.02}, "alignment_and_images_included_in_r²SCAN_eV": -0.19, "reference_sites_in_r²SCAN": [{"neighbours": "4 Te at 2.83 Å", "Bader_charge_e": 0.84}]}, {"line": "Te 3d", "atom": "Te3", "which": "the Te whose bonds the defect changes most, or one of several such, which is on or near a site of its own, 2.8 Å from the nearest part of the defect", "neighbours_in_r²SCAN": "1 In at 2.78 Å, 2 Cd at 2.85 Å and 1 Na at 2.98 Å", "Bader_charge_in_r²SCAN_e": -0.7, "against": "the line of Te in the perfect crystal", "shift_eV": {"r²SCAN": -0.01, "HSE06": -0.01, "PBEsol": -0.04}, "agreement_between_methods": "The three methods agree that it's within 0.1 eV of zero. They span 0.03 eV.", "parts_in_r²SCAN_eV": {"initial_state": -0.07, "screening": 0.06}, "alignment_and_images_included_in_r²SCAN_eV": 0.02, "reference_sites_in_r²SCAN": [{"neighbours": "4 Cd at 2.84 Å", "Bader_charge_e": -0.61}]}], "structure_in_r²SCAN": {"shape": "One Na lies on a 4-fold site of Cd, with 4 Te at 2.94 to 2.98 Å. One In lies on a 4-fold site of Cd, with 4 Te at 2.78 to 2.84 Å. Those two atoms are 4.67 Å apart.", "largest_force_eV_per_Å": 0.03, "triplet_above_the_closed_shell_at_this_structure_and_k_point_eV": 1.63, "nearest_and_most_shifted_atoms": {"columns": "atom, x, y and z (Å from the defect's middle), Bader charge (e), and initial-state shift (eV; Cd 3d, In 3d, Na 1s and Te 3d) from its own site in the perfect crystal, or for one of the defect's own atoms from its reference", "rows": ["Na1 -1.647 1.654 0.013 +0.81 +0.31", "In2 1.647 -1.654 -0.013 +0.84 -0.30", "Te3 0.078 -0.085 -1.687 -0.70 -0.07", "Te4 3.297 -3.305 -1.612 -0.60 +0.37", "Te5 3.242 -0.003 1.657 -0.61 +0.34", "Te6 -0.004 -3.249 1.656 -0.61 +0.34", "Te7 0.036 3.362 1.715 -0.72 -0.51", "Te8 -3.357 3.350 -1.675 -0.73 -0.55", "Te9 -3.365 -0.039 1.711 -0.72 -0.50", "Cd10 4.925 -1.593 -3.275 +0.61 +0.13", "Cd11 1.584 -4.932 -3.274 +0.61 +0.13", "Cd12 1.580 1.718 3.334 +0.60 -0.01", "Cd13 -1.726 -1.587 3.332 +0.60 -0.01", "Cd14 -1.708 4.948 -3.258 +0.60 -0.13", "Cd15 -1.650 -1.689 -3.282 +0.61 +0.03", "Cd16 1.682 1.643 -3.282 +0.61 +0.03", "Cd17 -4.946 4.938 -0.013 +0.61 -0.15", "Cd18 -4.951 1.618 3.316 +0.61 -0.14"]}, "references": {"In_Cd(+1)": "One In lies on a 4-fold site of Cd, with 4 Te at 2.83 Å.", "Na_Cd(-1)": "One Na lies on a 4-fold site of Cd, with 4 Te at 2.95 to 2.96 Å."}, "primitive_cell_Å": ["3.2787 -3.2787 0.0000", "-3.2787 0.0000 -3.2787", "3.2787 3.2787 0.0000"], "supercell_matrix": [[-3, -6, -3], [-3, 0, 3], [-3, 0, -3]], "nearest_image_Å": 19.7}, "run_times": ["r²SCAN relaxation in VASP, with core levels and a triplet's single point, 3 runs (216 atoms): 3,280 to 4,676 s each on 16 vCPUs (AMD EPYC, Intel Xeon).", "r²SCAN relaxation of the perfect cell in VASP, with core levels (216 atoms): 1,963 s on 16 vCPUs (AMD EPYC).", "r²SCAN single point in VASP, and its Bader charges in critic2, 4 runs (216 atoms): 1,507 to 2,170 s each on 16 vCPUs (AMD EPYC, Intel Xeon).", "r²SCAN single points without a core hole and with each, in VASP, from a semilocal warm-up, 4 runs (216 atoms): 1,756 to 10,104 s each on 16 vCPUs (AMD EPYC, Intel Xeon).", "HSE06 single point without a core hole, in VASP, from a semilocal warm-up, 4 runs (216 atoms): 5,219 to 7,918 s each on 16 vCPUs (AMD EPYC, Intel Xeon).", "HSE06 single point with a core hole, in VASP, from a semilocal warm-up, 6 runs (216 atoms): 5,400 to 8,494 s each on 16 vCPUs (AMD EPYC, Intel Xeon).", "PBEsol single points without a core hole and with each, in VASP, from a semilocal warm-up, 4 runs (216 atoms): 1,667 to 2,430 s each on 16 vCPUs (AMD EPYC, Intel Xeon).", "PBEsol single point without a core hole, in VASP, from a semilocal warm-up (216 atoms): 635 s on 16 vCPUs (Intel Xeon)."]}